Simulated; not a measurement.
{"formula": "Sc2Re3Si4", "space_group": "P4_12_12", "property": "plasma frequency and Fermi velocity", "method": {"name": "r²SCAN", "program": "The DFT code and BoltzTraP2 26.3.1", "known_error": "In our tests on 28 metals, its plasma frequencies missed the measured ones by 13% in the median and were mostly too high, most of all in the magnets Fe and FeSn, at 1.7 and 2.6 times the measured."}, "notes": ["BoltzTraP2 interpolated the bands from 288 irreducible k-points. The sums over the Fermi surface are at 300 K, without spin–orbit coupling. The plasma frequency is Drude's, unscreened. All electrons are taken to have one mean free path λ, which isn't calculated. Correlations that make electrons heavier are left out."], "structure": {"cell": {"a": 6.594, "c": 12.404}, "sites": [["Sc", "8b", 0.0076, 0.3427, 0.2187], ["Re", "4a", 0.1682, 0.1682, 0], ["Re", "8b", 0.0188, 0.1855, 0.617], ["Si", "8b", 0.0263, 0.2774, 0.8117], ["Si", "8b", 0.1208, 0.8045, 0.9309]], "relaxed_in": "r²SCAN", "starting_structure": "a calculated one from the Materials Project"}, "values": {"plasma_frequency_eV": 1.58, "rms_fermi_velocity_1e5_m_per_s": 2.51, "resistivity_times_mean_free_path_1e-16_ohm_m2": 53.0, "lowest_plasma_frequency_eV": 1.38, "highest_plasma_frequency_eV": 1.93, "resistivity_times_mean_free_path_along_best_axis_1e-16_ohm_m2": 42.0, "resistivity_times_mean_free_path_along_worst_axis_1e-16_ohm_m2": 61.1}, "ground_state": {"method": "r²SCAN", "program": "dft", "energy_above_hull_meV_per_atom": 0, "magnetic_order": "none"}, "notes_on_the_results": {"notes": ["The plasma frequency is 1.38 eV in the ab plane and 1.93 along c, with a root mean square of 1.58. On their own k-mesh, these sums have 0.23 states per eV and atom at the Fermi level.", "The resistivity times λ is 61.1 × 10⁻¹⁶ Ω m² in the ab plane and 42.0 along c, with a harmonic mean of 53.0."]}, "run_times": {"this_property": ["r²SCAN single point with band energies, 7 runs (36 atoms, 100 k-points): from 57 s (bands at 24 k-points) to 5.7 min (bands at 320 k-points) on 16 vCPUs (Intel Xeon), summing to 23 min.", "BoltzTraP2, band interpolation and Boltzmann transport, 4 runs (36 atoms, 12 bands): from 2 s (50 irreducible k-points) to 3 s (288 irreducible k-points) on 4 vCPUs (AMD EPYC), summing to 10 s.", "Together these used 6.1 vCPU-hours."]}}